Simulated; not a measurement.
{"property": "binding of a point defect to a dislocation", "host": "SiC", "host_structure": "4H", "dislocation": "threading edge (a-type) dislocation", "burgers_vector": "1/3⟨11-20⟩, 3.08 Å long", "line": "[0001]", "glide_plane": "{1-100}", "form": "a bonding from a further search", "defect": "N in place of Si", "series": ["Substitutes for Si, and its vacancy, at the threading edge (a-type) dislocation in 4H-SiC, by defect", "N in place of Si at the dislocations of 4H-SiC, by dislocation"], "definition": "The defect's energy in the perfect crystal less that at its best place found at the core, each over the same cell without it, so that a positive value means attraction. The defect is defined by the atoms added and removed, and may take any shape. The main value has the Fermi level at the middle of each method's own gap, and on each side the charge that HSE06 makes stable there, among those found. The cores' own bands keep their filling. The guest has left its site and is bonded to Si, as when it changes places with a neighbour, both at the core and in the perfect crystal. No start had the guest and that neighbour far apart, which may be lower still.", "cell": "A periodic cell of 480 atoms, 10.1 Å long along the line, has two straight dislocations of opposite sign. Each lies 14 Å from the nearest other, and the cell was strained to cancel its mean stress, except along the line. One dislocation takes the defect.", "method": "Plane-wave PAW DFT in our DFT code, at 0 K, with no vibrations or spin–orbit coupling. Every run has a cutoff of 330 eV (the middle of its fade, and below the program's default for many elements) and Gaussian smearing of 0.01 eV. r²SCAN relaxed the structures, at its own lattice. The values in HSE06 and a dielectric-dependent r²SCAN hybrid (15.1% exact exchange, which is 1/ε∞ in r²SCAN) are single points on those. Each supercell's energy follows our DFT code's search for lower electronic states, magnetic ones included. The reference is a perfect supercell of 480 atoms with the same length along the line. Forces are under 0.02 eV/Å, at the k-point (¼, ¼, ¼). Charged cells have Kumagai and Oba's correction, with r²SCAN's static permittivity (a mean of 10.0), and the two cells are aligned by the potential at the atoms farthest from the cores. A charge counts only where our own test finds its carriers bound to the defect, and not spread through the cell or along a core. A carrier that only a hybrid's own relaxation would trap is missed.", "search": "At the core the learned potential PET-MAD made 74 relaxations, from unlike sites and from random leaps. At each charge of the main search another learned potential relaxed 54 starts. DFT relaxed 32 structures: the lowest of those and some sites picked for their strain or bonding, and at other charges its own lowest and some with a bond opened, and some in which the guest had changed places with a neighbour, on selected bonds only. The perfect crystal was searched likewise, with 17 in DFT, some from such a change of places.", "known_errors": "This kind of calculation missed its small check against measurements. In Si, r²SCAN binds neutral O 44% and neutral B 90% more strongly than measured, and neutral Au 53% more weakly, though measurements average over sites. A weaker check of sites, mostly against images of nitride alloys, passed with 9 of 10: in eight cases in GaN, AlN and diamond (four from one experiment) r²SCAN puts the solute on the observed side of the core, as its size alone would, and in GaN it picks the dislocation that gathers more Al, but not the one that gathers more Mg. Binding energies in other hosts, and the charge levels, are unchecked. In 15 repeats, a cell with 1.8 times the atoms changed r²SCAN's binding by 0.025 eV (3%) on average, and by up to 0.08 eV (20%) for a charged dopant in GaAs. In 5, a longer line changed it by 0.016 eV (1%) on average. In 29 random cases, two searches from different seeds, one twice as wide and neither with exchanges of atoms, gave main values within 0.05 eV in 25. For a vacancy and an interstitial in SiC they differed by 0.6 and 0.7 eV (19 and 66%). In 6 cases the energy at some charge differed by over 0.1 eV, so the other charges and the levels are less sure. On 67 bindings in 14 semiconductors, r²SCAN in VASP differed by 0.024 eV (2%) on average, and at most by 0.18 eV (43%), for Cu in InP. That leaves out five in which VASP ended in another spin state, and those in which it gave no value. In 58 tests of r²SCAN, PBEsol and RPBE on small cells, these settings gave forces within 0.5% of those at 600 eV with the default cores.", "doubts": ["Some of these results are doubtful; see the notes after them."], "charge": {"at_the_core": 1, "in_the_perfect_crystal": 1}, "binding_energy_eV": {"r²SCAN": 3.95, "HSE06": 3.97, "dielectric-dependent r²SCAN hybrid": 4.02}, "agreement": "All find attraction. They span 0.07 eV, or 2% of their mean size.", "by_charge": {"+1": {"r²SCAN at the core": "1 C + 2 Si at 1.37–1.79 Å, 0.0 μB", "r²SCAN in the perfect crystal": "3 Si at 1.78 Å, 0.0 μB", "binding_eV": {"r²SCAN": 3.95, "HSE06": 3.97}}, "0": {"r²SCAN at the core": "3 C at 1.34–1.49 Å, 1.0 μB, but not stable while the clean core is neutral, so the core itself may hold these carriers", "r²SCAN in the perfect crystal": "3 Si at 1.77 Å, 1.0 μB"}, "−1": {"r²SCAN at the core": "3 C at 1.41–1.50 Å, 0.0 μB, but not stable while the clean core is neutral, so the core itself may hold these carriers", "r²SCAN in the perfect crystal": "3 Si at 1.77 Å, 0.0 μB"}, "−2": {"r²SCAN at the core": "2 C + 1 Si at 1.48–1.75 Å, 1.0 μB, but not stable while the clean core is neutral, so the core itself may hold these carriers", "r²SCAN in the perfect crystal": "not calculated"}, "−3": {"r²SCAN at the core": "2 C + 1 Si at 1.49–1.75 Å, 0.0 μB, but not stable while the clean core is neutral, so the core itself may hold these carriers", "r²SCAN in the perfect crystal": "not calculated"}}, "charge_levels": {"about": "Transitions between the charges that count, in eV above the perfect crystal's valence edge, so with no shallow, hydrogen-like ones. HSE06 has only the charges that r²SCAN makes stable, or nearly so, in or near its gap, at the core or in the crystal. The core's are given only within the window in which the clean core stays neutral, as judged by the clean array's bands and by opening or forming a bond to trap two carriers, with like trials of one. Here it's narrowed by a deeper trap, which separate runs found by relaxing a guest's charged form without the guest.", "r²SCAN": {"crystal's_gap": 2.61, "in_the_perfect_crystal": {"+1/0": 1.37, "0/−1": 2.48}, "window": [0.69, 1.22], "at_the_core": "none found", "binding_eV_with_the_Fermi_level_at_the_window's_ends": [3.95, 3.95]}, "HSE06": {"crystal's_gap": 3.14, "in_the_perfect_crystal": {"+1/0": 1.77, "0/−1": 2.84}, "window": [0.97, 1.71], "at_the_core": "none found", "binding_eV_with_the_Fermi_level_at_the_window's_ends": [3.97, 3.97]}}, "by_place": {"about": "r²SCAN's binding at each unlike place that it relaxed, with the charge +1 there and in the perfect crystal. In the crystal the guest has changed places with a neighbour, so a place where it has kept its site is omitted, unless that is the best. Where the guest has left its site, x and y are its own, and the volume is that site's. The crystal has hexagonal and cubic sites, and the reference is the lower, so a place of the other sort includes their difference.", "columns": ["x from the core's middle (Å)", "y", "the clean site's volume (% over the crystal's)", "nearest atoms", "binding (eV)"], "rows": [[0.4, 2.4, 14.7, "1 C + 2 Si at 1.37–1.79 Å", 3.95], [-0.9, 2.9, 14.7, "1 C + 3 Si at 1.51–1.94 Å", 3.84], [0.2, 2.2, -9.8, "1 C + 2 Si at 1.51–1.76 Å", 2.43]]}, "structures_in_r²SCAN": {"about": "Of the main states. Atoms are given in Å from the guest, with z along the line, and at the core y normal to {1-100}. The crystal's nearest neighbours are 1.89 Å apart. A Löwdin charge depends on its basis, and suits only a comparison of the two places.", "clean_core": {"period_ang": 10.08, "in_10.08_ang_of_line": {"rings_of_3_4_5_or_7_atoms": {"4": 1, "5": 2, "7": 2}, "atoms_without_their_four_usual_neighbours": {"C bonded to 1 C and 3 Si": 2, "C bonded to 3 Si": 3, "Si bonded to 3 C": 3, "Si bonded to 3 C and 1 Si": 2}}, "shortest_and_longest_bonds_ang": {"Si–C": [1.74, 2.07], "Si–Si": [2.21, 2.21], "C–C": [1.63, 1.63]}, "least_and_greatest_bond_angle_deg": [81, 135]}, "at_the_core": {"ang_from_the_core's_middle": 2.4, "side": "the extra half-plane's (compressed)", "clean_site's_Voronoi_volume_percent_over_the_crystal's": 14.7, "clean_site's_neighbours": {"C": 3}, "electron's_potential_energy_at_the_clean_site_over_the_far_atoms'_eV": 0.05, "nearest_atoms": "1 C + 2 Si at 1.37–1.79 Å", "ang_off_its_site": 1.38, "host_atoms_that_moved_over_0.3_bonds": 3, "Lowdin_charge_e": -0.6, "moment_added_to_the_cell_muB": 0.0, "charge_correction_eV": 0.1, "shape": "The guest has left its site and is bonded to Si, as when it changes places with a neighbour. The clean site is the one that it has left.", "atoms": ["N 0.00 0.00 0.00", "C 0.00 0.19 -1.36", "Si 1.43 0.48 0.96", "Si -1.43 0.50 0.96", "C 1.26 0.44 -2.05", "C -1.25 0.47 -2.05", "C 1.49 2.21 0.40", "C -1.52 2.23 0.39", "C -2.69 -0.65 0.41", "C 2.70 -0.67 0.41", "Si -2.60 -0.64 -1.46", "Si 1.48 2.23 -1.47", "Si 2.62 -0.65 -1.46", "Si -1.50 2.25 -1.47", "C 0.15 -3.14 0.48", "C -1.39 0.47 2.83", "C 1.41 0.46 2.83", "Si -0.01 3.08 1.04", "Si -2.09 -2.36 1.05", "Si 2.14 -2.40 1.04"]}, "in_the_perfect_crystal": {"nearest_atoms": "3 Si at 1.78 Å", "ang_off_its_site": 2.16, "host_atoms_that_moved_over_0.3_bonds": 1, "Lowdin_charge_e": -0.95, "moment_added_to_the_cell_muB": 0.0, "charge_correction_eV": 0.08, "shape": "The guest has left its site and is bonded to Si, as when it changes places with a neighbour.", "atoms": ["N 0.00 0.00 0.00", "Si -0.17 1.63 0.69", "Si 1.33 -0.96 0.69", "Si -0.17 -0.10 -1.77", "C -2.14 -1.24 0.90", "C 1.34 2.56 0.10", "C 2.89 -0.12 0.10", "C 1.33 -1.01 -2.43", "C -0.21 1.65 -2.43", "C 1.29 -2.74 0.10", "C -1.73 2.49 0.10", "C 1.29 -1.00 2.58", "C -0.22 1.62 2.58", "C -1.72 -0.99 -2.40", "C -1.82 -2.57 0.23", "C -3.14 -0.29 0.23", "C -1.82 -1.05 2.39", "Si 1.33 2.55 -1.80", "Si 2.88 -0.12 -1.80"]}}, "notes_on_the_results": {"doubts": ["With the guest replaced by Si again, the dislocation relaxed up to 0.58 eV below the clean cell in r²SCAN. In every method such a fall is taken off the binding of each state whose core has changed in that way, which for the main one is 0.58 eV in r²SCAN, 0.73 eV in HSE06 and 0.64 eV in the dielectric-dependent r²SCAN hybrid. A state that is only about halfway there is unsure by the whole fall, and a level includes any difference between its two charges' falls.", "In r²SCAN the clean cell would itself take up charge at that Fermi level, so the neutral line isn't the true reference there.", "The cell's two cores are bonded differently, and the defect's has more dangling bonds than the other, so a better rebuilt core would probably bind less."]}, "run_times": ["r²SCAN relaxation of the host alone in the dipole's cell, with a search for lower electronic states, in our DFT code (480 atoms): 604 s on 16 vCPUs (AMD EPYC).", "a search of a defect's sites and shapes, with the learned potential PET-MAD, 2 runs (480 atoms): 289 to 382 s each on 16 vCPUs (AMD EPYC).", "r²SCAN relaxation of the defect in the dipole's cell, with a search for lower electronic states, in our DFT code, 32 runs (480 atoms): 17 to 73 s each on one H100.", "relaxations with a learned potential, and not DFT, 9 runs (480 atoms): 4 to 13 s each on one shared H100.", "r²SCAN relaxation of the host after the guest has left, in the dipole's cell, with a search for lower electronic states, in our DFT code, 3 runs (480 atoms): 21 to 80 s each on one H100.", "HSE06 single point of the defect in the dipole's cell, with a search for lower electronic states, in our DFT code, 2 runs (480 atoms): 25 to 28 s each on one H100.", "HSE06 single point of the host alone in the dipole's cell, with a search for lower electronic states, in our DFT code (480 atoms): 24 s on one H200.", "HSE06 single point of the host after the guest has left, in the dipole's cell, with a search for lower electronic states, in our DFT code (480 atoms): 78 s on one H100.", "r²SCAN relaxation of carriers that the clean core traps, in the dipole's cell, with a search for lower electronic states, in our DFT code, 13 runs (480 atoms): 650 to 3,974 s each on 16 vCPUs (AMD EPYC, Intel Xeon).", "HSE06 single point of carriers that the clean core traps, in the dipole's cell, with a search for lower electronic states, in our DFT code, 2 runs (480 atoms): 26 to 27 s each on one H200.", "HSE06 single point of carriers that the clean core traps, in the dipole's cell, with a search for lower electronic states, in our DFT code, 4 runs (480 atoms): 965 to 1,802 s each on 16 vCPUs (AMD EPYC, AMD EPYC 9755, Intel Xeon).", "r²SCAN relaxation of the host after the guest has left, in the dipole's cell, with a search for lower electronic states, in our DFT code (480 atoms): 831 s on 16 vCPUs (Intel Xeon).", "dielectric-dependent r²SCAN hybrid single point of the defect in the dipole's cell, with a search for lower electronic states, in our DFT code (480 atoms): 35 s on one H100.", "dielectric-dependent r²SCAN hybrid single point of the host alone in the dipole's cell, with a search for lower electronic states, in our DFT code (480 atoms): 31 s on one H200.", "dielectric-dependent r²SCAN hybrid single point of the host after the guest has left, in the dipole's cell, with a search for lower electronic states, in our DFT code (480 atoms): 77 s on one H100.", "r²SCAN relaxation of the host alone in the perfect supercell, with a search for lower electronic states, in our DFT code (480 atoms): 204 s on 16 vCPUs (AMD EPYC).", "r²SCAN relaxation of the defect in the perfect supercell, with a search for lower electronic states, in our DFT code, 17 runs (480 atoms): 15 to 28 s each on one H100.", "HSE06 single point of the defect in the perfect supercell, with a search for lower electronic states, in our DFT code, 3 runs (480 atoms): 24 to 33 s each on one H100.", "HSE06 single point of the host alone in the perfect supercell, with a search for lower electronic states, in our DFT code (480 atoms): 27 s on one H100.", "dielectric-dependent r²SCAN hybrid single point of the defect in the perfect supercell, with a search for lower electronic states, in our DFT code (480 atoms): 29 s on one H100.", "dielectric-dependent r²SCAN hybrid single point of the host alone in the perfect supercell, with a search for lower electronic states, in our DFT code (480 atoms): 33 s on one H100."]}